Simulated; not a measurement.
{"formula": "Ca2(O2)Br3", "space_group": "C2/m", "property": "relaxed structure and formation energy", "method": {"name": "r²SCAN+rVV10", "program": "dft"}, "notes": ["The hull is built from a list of measured and predicted phases of these elements, in the same method. Most of those were relaxed by a learned potential and then loosely by DFT, which in a few left the potential's cell as it was.", "A label such as Br1 counts that element's sites, in the structure's order.", "The formation energy is relative to fcc Ca, O₂ molecules and solid Br₂.", "Its gap is called direct or indirect in the zone of the magnetic cell, which is twice as large as the crystal's primitive cell and folds its bands.", "Where the moments lie on non-metals, the gap in r²SCAN+rVV10 can be far narrower than a hybrid functional's.", "r²SCAN+rVV10 can choose the wrong magnetic order, or give one to a crystal that really has none."], "caution": "Some of these results are doubtful; see the notes after them.", "structure": {"cell": {"a": 12.901, "b": 4.291, "c": 5.929, "beta": 93.4}, "sites": [["Ca", "4i", 0.3739, 0, 0.7276], ["O", "4g", 0, 0.3437, 0], ["Br", "2c", 0, 0, 0.5], ["Br", "4i", 0.2758, 0, 0.2475]], "relaxed_in": "r²SCAN+rVV10", "before_relaxation": {"source": "a calculated one from the Alexandria database", "space_group": "P-1", "cell": {"a": 4.302, "b": 6.735, "c": 7.141, "alpha": 105.47, "beta": 107.29, "gamma": 90.16}, "sites": [["Ca", "2i", 0.3861, 0.1815, 0.7745], ["O", "2i", 0.3387, 0.5043, 0.9928], ["Br", "1a", 0, 0, 0], ["Br", "2i", 0.2443, 0.7565, 0.4885]]}}, "values": {"formation_energy_eV_per_atom": -1.919, "energy_above_hull_meV_per_atom": 53, "cohesive_energy_eV_per_atom": 4.0, "band_gap_eV": 1.76, "gap_is_direct": false, "least_direct_gap_eV": 1.8, "density_g_per_cm3": 3.57, "volume_Å3_per_atom": 23.41, "magnetic_order": "antiferromagnetic", "kind_of_order_is_decided_in_this_method": true, "net_moment_μB_per_formula_unit": 0.0, "dimensions_of_bonding": 3, "is_polar": false, "nearest_neighbours_Å": {"O–O": 1.34, "Ca–O": 2.32, "Ca–Br": 2.9}, "neighbours": {"Ca": "2 O at 2.32 Å (34° apart) and 6 Br at 2.90 to 3.40 Å", "O": "1 O at 1.34 Å and 2 Ca at 2.32 Å", "Br1": "4 Ca at 3.06 Å", "Br2": "4 Ca (2 at 2.90, 1 at 3.05 and 1 at 3.40 Å)"}, "lowest_mixture_of_other_formulas": [{"formula": "Ca4OBr6", "space_group": "P6_3mc", "share_of_atoms": 0.786, "formation_energy_eV_per_atom": -2.491, "structure_is_by_analogy": true}, {"formula": "O2", "space_group": "C2/m", "share_of_atoms": 0.214, "formation_energy_eV_per_atom": -0.068, "structure_is_from": "the Materials Project"}], "energy_above_that_mixture_meV_per_atom": 53}, "notes_on_the_results": {"notes": ["DFT reaches this structure both by itself and after a learned potential has taken the relaxation's first steps. No distortion of lower symmetry was looked for, except any that an order of spins or orbitals brings, so the crystal may be unstable against one.", "The crystal's relaxation began in space group P-1 with 7 atoms in the primitive cell, and ended within 0.03 Å of the higher symmetry of space group C2/m.", "Through its 2 O and 6 Br, Ca shares edges with 8 Ca, and corners with 4 Ca.", "Another structure of this formula, one from Alexandria in space group C2/m too, lies 1 meV per atom above the crystal, which counts as a tie, and its volume is about 4% larger."], "on_the_method": {"known_error": "On compounds with a large volume per atom in our tests, it missed measured formation enthalpies by 0.06 eV per atom and volumes by 1.7% on average. Its competing phases and elements may have used any of our builds. Put on one zero, their energies agreed within 0.13 meV per atom in nine of ten, but about one magnetic run in fifty ended in another state."}}, "run_times": {"relaxation_and_ground_state": ["The learned potential PET-MAD, first guess at the structure, which DFT may not use (7 atoms): 13 s on 4 vCPUs (Intel Xeon).", "r²SCAN+rVV10 single point, 8 runs (7 atoms): from 3 s (60 k-points, light settings) to 12 s (60 k-points, spin-polarised) on 4 vCPUs (AMD EPYC), summing to 52 s.", "r²SCAN+rVV10 single point, 11 runs (spin-polarised, light settings): from 5 s (14 atoms, 36 k-points) to 15 s (7 atoms, 168 k-points) on 16 vCPUs (AMD EPYC), summing to 95 s.", "r²SCAN+rVV10 relaxation, 12 runs (spin-polarised): from 6 s (7 atoms, 60 k-points, 2 steps) to 28 s (14 atoms, 36 k-points, 13 steps) on 16 vCPUs (AMD EPYC), summing to 2.7 min.", "r²SCAN+rVV10 single point with band energies, 2 runs (14 atoms, 140 k-points, spin-polarised): 28 s (bands at 126 k-points) and 30 s (bands at 63 k-points) on 16 vCPUs (AMD EPYC).", "Together these used 88 vCPU-minutes."]}}